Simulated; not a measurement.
{"property": "adsorption energy", "adsorbate": "CH2", "adsorbate_name": "methylene", "adsorbate_formula": "CH2", "surface": "Ru(0001), with a full layer of H in fcc hollows", "series": ["Adsorption of CHx on Ru(0001), with a full layer of H in fcc hollows, changing the number of H", "Adsorption of CH2 on Ru(0001), changing how the surface is ended"], "definition": "The energy of the slab with one adsorbate, less those of the relaxed clean slab and the free adsorbate, so that a negative one means binding. It has no zero-point, thermal or spin–orbit term.", "method": "Plane-wave PAW DFT, with a dipole correction and Gaussian smearing of 0.2 eV, extrapolated to none. r²SCAN+rVV10 relaxed the slabs at a cutoff of 570 eV with a shifted 2×2 mesh, and their energies are single points with a shifted 3×3 mesh. rev-vdW-DF2, vdW-DF2 and RPBE each relaxed the lowest structure and its references again, with no search of its own (so a looser form may be lower in it) and with the slab scaled to its own lattice, at 510 eV (570 for vdW-DF2). The free adsorbate is in a box, at Γ with 0.01 eV of smearing. The DFT code's cutoffs are the middle of a smooth edge, and its single points have its search for lower electronic states. The slab's runs have no spin, and that with the adsorbate was tested for a magnetic state.", "slab": "The slab was cut from the bulk crystal, with 4 atomic layers. The lowest 2 are held at the bulk's places. Its cell has 64 Ru and 16 H, and one adsorbate on one side, which is 0.99 per nm².", "search": "The learned potential PET-MAD with D3 and another learned potential proposed poses from 208 starts and 24 further moves. DFT took a few steps in 16 trials, and went on to relax 5. The search was for the whole molecule, and didn't look for its reactions, whose products may lie much lower. Starts were put in contact, so a barrier may lie between the gas and a structure here.", "known_errors": "This sort of face wasn't checked against measurements. On others r²SCAN+rVV10 mostly bound small adsorbates too strongly, with mean errors of 23% for atoms, radicals and CO on bare metals, 31% for other molecules there and 41% on bare conducting compounds. Against the RPA on its own structures, on Cu, Ru, Mo and TiN, r²SCAN+rVV10 bound molecules more strongly by 0.42 eV on average (44%, in 38 cases), and atoms and radicals by 0.45 eV (12%, in 17). rev-vdW-DF2 did so by 21% and 13%. In 70 random cases, two searches that were at least as thorough as this one differed by over 0.05 eV in five (by up to 1.2 eV, or about 50%), and in a sixth only one of them found a minimum with the molecule whole. So a lower structure is missed in a few per cent or more. In 25 cases, 1.3 to 2 times the area moved the energy by 0.02 eV on average (1%), and 0.19 at most. On ten metallic faces two more held layers moved CO's and O's energies by 0.06 eV on average (2%), and by 0.13 at most.", "adsorption_energy_eV": {"r²SCAN+rVV10": -2.97, "rev-vdW-DF2": -3.2, "vdW-DF2": -2.5, "RPBE": -2.6}, "agreement": "The 4 functionals agree on the sign. They span 0.70 eV, or 24% of r²SCAN+rVV10's value.", "lower_product_from_another_start": {"about": "So in r²SCAN+rVV10 the whole adsorbate is at best metastable. The barrier to this wasn't calculated and may be high, and other products may lie lower.", "binding": "It has become CH3 (with H from the slab, bonded to the surface's Ru). Within the slab 3 Ru–H bonds opened.", "energy_from_the_same_zero_eV": {"r²SCAN+rVV10": -3.88, "rev-vdW-DF2": -4.05, "vdW-DF2": -3.57, "RPBE": -3.48}}, "in_r²SCAN+rVV10": {"geometry": {"about": "A bond here is a distance within 0.4 Å of the sum of two covalent radii, or 0.3 Å with H.", "binding": "Its C is bonded to 3 Ru of the surface; 1 of its H is bonded to 1 Ru of the surface. Within the slab 3 Ru–H bonds opened and 3 Ru–H bonds formed.", "bonds_to_the_surface": {"adsorbate C (which had bonds to 2 H) to surface Ru (which had 3 H among its neighbours)": {"ang": [2.05, 2.05, 2.29], "bond_index_ICOBI": [0.69, 0.69, 0.2]}, "adsorbate H (which had bonds to 1 C) to surface Ru (which had 3 H among its neighbours)": {"ang": [1.99], "bond_index_ICOBI": [0.08]}}, "height_of_its_lowest_C_over_the_outermost_Ru_ang": 1.55, "its_most_changed_bonds_free_and_adsorbed_ang": {"C–H": [[1.078, 1.144], [1.078, 1.092]]}, "angles_free_and_adsorbed_deg": {"at its bonded C": [[134.1], [102.6]]}, "largest_move_in_the_slab_but_for_H_ang": {"Ru": 0.13}, "shortest_distance_to_its_periodic_images_ang": 9.39}, "parts_of_the_energy_eV": {"straining_the_slab": 1.24, "straining_the_adsorbate": 0.48, "joining_the_two_in_those_shapes": -4.69}, "rVV10's_term_within_the_whole_eV": -0.19, "bader_charges_e": {"net_on_the_adsorbate's_atoms": -0.37, "at_its_closest_bonds_before_and_after": {"adsorbate C (which had bonds to 2 H)": [-0.17, -0.44], "adsorbate H (which had bonds to 1 C)": [0.08, -0.01], "surface Ru (which had 3 H among its neighbours)": [0.21, 0.29]}}, "dipole_of_the_free_adsorbate_debye": 0.57, "work_function_clean_and_covered_eV": [5.08, 4.76], "d_band_centre_of_the_clean_site_from_the_fermi_level_eV": {"Ru": -1.82}, "moments_muB": {"free_adsorbate": 2.0, "clean_slab": 0.0, "slab_with_the_adsorbate": 0.0, "of_which_on_the_adsorbate_by_hirshfeld": 0.0}, "vibrations": {"about": "Harmonic and unscaled. The slab is fixed. Modes against the surface are rough, and those under 100 cm⁻¹ aren't listed.", "free_per_cm": [3366, 3133, 1058], "adsorbed_per_cm": [3069, 2508, 1442, 822, 641, 535, 501, 391, 272], "change_of_zero_point_energy_on_adsorption_eV": 0.16}, "other_relaxed_structures": [{"binding": "Its C is bonded to 1 Ru of the surface.", "closest_bonds": ["adsorbate C (which had bonds to 2 H) to surface Ru (which had 3 H among its neighbours), 1.87 Å"], "energy_from_the_same_zero_eV": -2.15}], "structure": {"about": "In Å, from the slab's nearest atom, with z along the outward normal.", "cell_ang": [[10.788, 0.0, 0.0], [-5.394, 9.343, 0.0], [0.0, 0.0, 24.0]], "adsorbate": ["C -1.48 -0.83 1.54", "H -1.98 -1.07 2.48", "H -0.53 -0.30 1.89"], "nearest_atoms_of_the_slab": ["Ru 0.00 0.00 0.00", "Ru -2.62 -0.01 0.05", "Ru -1.32 -2.26 0.09", "H 0.04 1.63 0.99", "H 1.45 -0.79 0.99", "H -4.03 -0.75 0.99", "H -2.81 -3.02 1.01", "H 0.14 -2.93 1.05", "H -2.68 1.54 1.02", "H -1.31 -3.87 0.92", "Ru -1.33 2.37 -0.02", "Ru -4.08 -2.33 -0.03", "Ru 1.41 -2.33 -0.03", "Ru 1.37 2.36 -0.02", "Ru 2.74 0.01 -0.03", "H 2.72 1.55 1.02"]}}, "as_the_other_functionals_relaxed_it": {"rev-vdW-DF2": {"lattice_longer_by_percent": 0.5, "bond_from_its_C_to_Ru_ang": 2.06}, "vdW-DF2": {"lattice_longer_by_percent": 3.6, "binding": "Its C is bonded to 2 Ru of the surface. Within the slab 3 Ru–H bonds opened and 1 Ru–H bond formed.", "bond_from_its_C_to_Ru_ang": 2.12}, "RPBE": {"lattice_longer_by_percent": 1.4, "bond_from_its_C_to_Ru_ang": 2.07}}, "orbital_levels_from_the_vacuum_eV": {"about": "An empty level within 1.2 eV of the vacuum is left out.", "r²SCAN+rVV10": {"free_adsorbate": {"highest_filled": -6.16, "lowest_empty": -2.29}}}, "runs_below": "They are those on the slab with its adsorbate, and any that ran out of memory. The references' had like inputs, and are left out with their warnings. The first steps were stopped after six on purpose, which the DFT code can call a failure.", "run_times": ["relaxations with a learned potential, and not DFT (83 atoms): 17 s on one shared H100.", "search for poses with the learned potential PET-MAD-S 1.6.0 and D3 (83 atoms): 576 s on 16 vCPUs (AMD EPYC).", "r²SCAN+rVV10 first steps from several poses in the DFT code, 5 runs (83 atoms): 1,003 to 1,371 s each on 8 vCPUs (AMD EPYC, Intel Xeon).", "r²SCAN+rVV10 relaxation, 4 runs (83 atoms): 206 to 1,114 s each on 8 vCPUs (AMD EPYC, Intel Xeon).", "r²SCAN+rVV10 forces at displaced structures, for vibrations, in the DFT code (83 atoms): 1,142 s on 8 vCPUs (Intel Xeon).", "r²SCAN+rVV10 single point (83 atoms): 1,841 s on 16 vCPUs (Intel Xeon).", "r²SCAN+rVV10 single point, 2 runs (83 atoms): 386 to 387 s each on 8 vCPUs (Intel Xeon).", "rev-vdW-DF2 relaxation, 2 runs (83 atoms): 96 to 218 s each on 8 vCPUs (AMD EPYC, Intel Xeon).", "rev-vdW-DF2 single point, 2 runs (83 atoms): 112 to 244 s each on 8 vCPUs (AMD EPYC, Intel Xeon).", "vdW-DF2 relaxation, 2 runs (83 atoms): 355 to 671 s each on 8 vCPUs (Intel Xeon).", "vdW-DF2 single point, 2 runs (83 atoms): 142 to 243 s each on 8 vCPUs (Intel Xeon).", "RPBE relaxation, 2 runs (83 atoms): 76 to 252 s each on 8 vCPUs (AMD EPYC, Intel Xeon).", "RPBE single point, 2 runs (83 atoms): 111 to 243 s each on 8 vCPUs (AMD EPYC, Intel Xeon)."]}